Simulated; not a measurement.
{"formula": "BaAgScSe3", "space_group": "P2_1/m", "property": "point defect", "of": {"defect": "Sc on Ba's site"}, "method": {"name": "HSE06 supercell at one k-point, with the atoms held where r²SCAN+rVV10 left them after a search in PBEsol, and corrected for its size", "program": "VASP 6.6.1, with our DFT code for the band gap and the permittivities, and pydefect 0.10.1 for the correction"}, "notes": ["Charges from +1 to −1 were calculated, in a supercell of 48 atoms whose images lie 10.5 Å apart. There, at one mean-value k-point, away from Γ, VASP relaxed 13 defect structures with PBEsol, and then, with r²SCAN+rVV10, the best at each charge that the defect held. A relaxation stops, often at its first step in the second functional, once it is predicted to gain under 4 meV more in the first or 8 meV in the second, and that gain is counted. One that runs out of steps may have up to 50 meV left. The size correction (after Kumagai and Oba) uses a static permittivity of 13.0 to 18.9 by axis.", "Where Sc has a partly filled d or f shell, its levels are less sure, since its structures and spins come from semilocal functionals, and a hybrid too can misplace such a shell.", "Only the nearest neighbours are listed, so longer bonds may be left out.", "A shallow level's depth isn't the hybrid's own, since the model takes its mass and permittivity from the study in r²SCAN.", "The remaining notes are on the crystal's structure and ground state.", "r²SCAN+rVV10 puts Cu's and Ag's filled d levels too high, so such a compound's gap is typically 0.6 to 1.1 eV too narrow, and can close."], "caution": "Some of these results are doubtful; see the notes after them.", "values": {"host_band_gap_eV": 1.41, "stable_charges": [1, 0], "transition_levels": [{"charges": "+1/0", "above_valence_band_eV": 1.39, "below_conduction_band_eV": 0.03, "kind": "shallow donor"}]}, "structure": {"cell": {"a": 8.223, "b": 4.133, "c": 9.457, "beta": 107.6}, "sites": [["Ag", "2e", 0.0871, 0.25, 0.0933], ["Ba", "2e", 0.2249, 0.25, 0.7607], ["Sc", "2e", 0.6813, 0.25, 0.6533], ["Se", "2e", 0.1038, 0.25, 0.3732], ["Se", "2e", 0.544, 0.25, 0.3568], ["Se", "2e", 0.7278, 0.25, 0.9533]], "relaxed_in": "r²SCAN+rVV10", "starting_structure": "a calculated one from the Alexandria database"}, "ground_state": {"method": "r²SCAN+rVV10", "program": "our DFT code", "energy_above_hull_meV_per_atom": 0, "magnetic_order": "none"}, "notes_on_the_results": {"notes": ["VASP then ran HSE06 on three of the defect's structures and on the perfect cell, with the atoms held. Those are the states that were stable in r²SCAN or might become so, with any other spin that lay lowest in PBEsol but that neither of the two could hold, and the hybrid hasn't tested any other charge. The valence-band top is the perfect cell's highest level, moved by r²SCAN's step from its k-point to the true top, and the gap of 1.4 eV is HSE06's by our DFT code.", "As the Fermi level rises through the gap, the defect's charge goes from +1 to 0. (+1/0) is shallow: no deeper state of its electron was found, and a hydrogen-like model with a calculated band mass of 0.52 free-electron masses binds it by roughly 0.026 eV. No negative state was found to be stable in the gap (though the crossing (+1/−1) lies only 0.33 eV inside the conduction band).", "Counting from the valence-band top, the study from r²SCAN+rVV10's energies, in the same gap, has (+1/0) shallow, about 0.026 eV from the conduction-band bottom by a hydrogen-like model.", "At a charge of +1, it has 5 Se at 2.62 to 2.85 Å and 1 Ag at 3.61 Å, where Ba had 7 Se at 3.22 to 3.49 Å and 3 Ag at 3.65 to 3.86 Å (of which 2 Ag are now 4.47 Å away and 3 Se are now 4.53 to 4.56 Å away), and lies 1.4 Å off the site.", "Another form of this crystal is 4 meV per atom lower, so this one may be unstable to a distortion that this supercell can't hold."], "on_the_method": {"known_error": "This sort of defect wasn't checked systematically, but donors' levels deeper than 0.1 eV were 0.3 eV from measured ones on average, and anion vacancies' 0.5 eV."}}, "run_times": {"this_property": ["Our DFT code, r²SCAN single point, 2 runs (12 atoms): 12 s (36 k-points) and 22 s (120 k-points) on 4 vCPUs (AMD EPYC).", "Our DFT code, r²SCAN single point with band energies (12 atoms, 80 k-points, bands at 141 k-points): 20 s on 16 vCPUs (AMD EPYC).", "Our DFT code, r²SCAN single point with band energies (12 atoms, 80 k-points, bands at 21 k-points): 25 s on 4 vCPUs (AMD EPYC).", "Our DFT code, HSE06 single point with band energies (12 atoms, 48 k-points, bands at 1 k-point): 3.1 min on 16 vCPUs (AMD EPYC).", "Our DFT code, r²SCAN single point with band energies (12 atoms, 70 k-points, bands at 4 k-points): 17 s on 4 vCPUs (AMD EPYC).", "Our DFT code, r²SCAN DFPT Γ-point phonons, permittivity and Born charges with their ground state (12 atoms, 80 k-points, further k-points of its own for the field's response): 2.4 min on 16 vCPUs (AMD EPYC).", "pydefect, finite-size charge corrections, 20 runs: 2 to 4 s each on 4 vCPUs (AMD EPYC), summing to 47 s.", "Its runs, timed or not, include those on the perfect crystal, and the semilocal search for the defect's structures."]}}